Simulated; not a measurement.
{"formula": "Mg4IrAu2", "space_group": "R-3m", "property": "optical response and colour of a metal", "method": {"name": "r²SCAN", "program": "dft", "known_error": "In our tests on 21 metals, its reflectance near 633 nm missed the measured one by 4 percentage points in the median, but by 19 to 28 in copper, TiN and AuAl₂, and in an earlier test by 38 in VN."}, "notes": ["The spectrum is that of independent particles, without local fields or spin–orbit coupling. The free electrons' damping isn't calculated, but taken as 0.1 eV. The transitions between bands are smeared by 0.1 eV, and their lifetimes, which would smooth peaks and dips, are left out.", "A reflectance is a flat surface's at normal incidence, and the colour is that of its mirror reflection in daylight. They and ε are means over polarisations. The film is free-standing and has that mean ε, and the sunlight is AM1.5G. The sphere is far smaller than the wavelength, and a value for a range is a mean over photon energy.", "r²SCAN puts the filled d bands of Au too high, so any transitions from them begin too low, in a true metal by some tenths of an eV.", "The lowest plasmon is taken as the first energy at which ε₁ rises through zero with an ε₂ under 2, or under 5 if that zero is sharp. The strongest peak of energy loss can lie far higher. Over 8 eV ε₁ often grazes zero, so the plasmon can be many eV wide, and another zero could have counted. Its energy hasn't been tested against measurement."], "structure": {"cell": {"a": 4.486, "c": 21.939}, "sites": [["Mg", "6c", 0, 0, 0.126], ["Mg", "6c", 0, 0, 0.3756], ["Ir", "3a", 0, 0, 0], ["Au", "6c", 0, 0, 0.2514]], "relaxed_in": "r²SCAN", "starting_structure": "a calculated one from the Alexandria database"}, "values": {"unscreened_plasma_energy_of_free_electrons_eV": 5.34, "least_unscreened_plasma_energy_over_polarisations_eV": 4.77, "polarisation_of_plasmon_and_onset": "across c", "lowest_plasmon_eV": 10.69, "interband_onset_eV": null, "reflectance_percent": {"450 nm": 66, "550 nm": 61, "633 nm": 56, "650 nm": 56}, "permittivity_at_633_nm": {"ε1": -2.4, "ε2": 21}, "interband_ε2": {"0.5 eV": 38, "0.75 eV": 29, "1 eV": 24, "1.25 eV": 18, "1.5 eV": 19, "2 eV": 20, "3 eV": 9.0, "5 eV": 4.4}, "plasmonic_quality_−ε1/ε2_at_633_nm": 0.11, "colour_CIELAB": {"L*": 82, "a*": -3, "b*": -4, "C*": 5}, "sunlight_absorbed_by_an_opaque_piece_percent": 37, "daylight_through_a_10_nm_film_percent": 20, "width_of_hyperbolic_range_eV": 0.0, "absorption_of_a_small_sphere_in_water_um2_per_um3": {"400 to 700 nm": 17, "700 to 1350 nm": 6.4}, "mean_interband_ε2_from_800_to_2500_nm": 25}, "ground_state": {"method": "r²SCAN", "program": "dft", "energy_above_hull_meV_per_atom": 16, "magnetic_order": "none"}, "notes_on_the_results": {"notes": ["The free electrons' plasma energy is 5.34 eV (5.6 across c and 4.8 along c). The plasmon is given for light polarised across c, where the crystal conducts best. That polarisation's ε₁ first rises through zero at 1.38 eV, but with an ε₂ of 17 that is too damped to count as a plasmon. The lowest zero that is sharp, or has little loss, is the plasmon at 10.69 eV.", "Up to 8 eV, the mean ε₂ of the transitions between bands has local peaks of 23 at 1.8 eV and 4.6 at 5.1 eV. For light polarised across c, the ε₂ of the transitions between bands is already over 1 at 0.3 eV, the lowest energy that is looked at, so no onset is given. A clear window, in which it stays under 1 just above the plasmon, is looked for only where the plasmon lies under 5 eV.", "At 633 nm, by axis, ε is −5.3 + 23i across c and 3.4 + 17i along c. Depending on the polarisation, it reflects 60% across c and 48% along c, a contrast of 13 points by the unrounded values.", "Between 0.5 and 5 eV, a small sphere of it in water absorbs with its most prominent peak at 4.60 eV, where its cross-section for each volume is 118 μm² per μm³ and ε is −2.3 + 3.6i. The sphere's plasmon needs ε₁ near −3.5 and a small ε₂.", "From 1.80 eV to 2.21 eV, ε₁ is negative for one polarisation and positive for another, and that is the widest of several such stretches. But to count as hyperbolic it has to be larger in size than ε₂ in both, and no such range is 0.05 eV wide. Within that stretch it comes nearest at 2.00 eV, where ε is −5.1 + 22i across c and 4.0 + 18i along c."]}, "run_times": {"this_property": ["r²SCAN single point with independent-particle optics (7 atoms, 500 k-points, 92 bands, k·p interpolation between the k-points): 48 s on 4 vCPUs (AMD EPYC)."]}}